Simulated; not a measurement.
{"formula": "SrFeO3", "space_group": "P2_1/m", "property": "effective masses", "method": {"name": "r²SCAN+U without spin–orbit coupling or phonons, as the bare bands' conductivity masses, averaged over each edge's carriers at 300 K", "program": "The DFT code and BoltzTraP2 26.3.1"}, "notes": ["A carrier's mass is the harmonic mean over directions.", "The distance to the next band is the least at one k-point, among the states within 0.1 eV of the edge.", "The moments are held in their order, which a real crystal may have lost at 300 K. Another order, even of nearly the same energy, can halve or double a heavy mass.", "These masses can depend strongly on the U, and with the same U two codes differed by a quarter in one of our tests. Real carriers in such a crystal may hop as small polarons, which are left out.", "Coordinates of k are in the reciprocal axes of the conventional cell.", "The remaining notes are on the crystal's structure and ground state.", "In our tests on oxides, the gap in r²SCAN with a U missed measured ones by 0.5 eV on average, and was about as often too wide as too narrow.", "r²SCAN+U can choose the wrong magnetic order, or give one to a crystal that really has none."], "caution": "Some of these results are doubtful; see the notes after them.", "structure": {"cell": {"a": 6.062, "b": 3.799, "c": 6.856, "beta": 110.68}, "sites": [["Sr", "2e", -0.0003, 0.25, 0.2528], ["Fe", "2e", 0.4959, 0.25, 0.8214], ["O", "2e", 0.2043, 0.25, 0.6394], ["O", "2e", 0.518, 0.25, 0.1268], ["O", "2e", 0.7943, 0.25, 0.8452]], "relaxed_in": "r²SCAN+U (U = 2.5 eV on Fe)", "starting_structure": "a calculated one from the Alexandria database"}, "values": {"electron_mass_mₑ": 1.1, "electron_masses_by_direction_mₑ": {"along b": 0.41, "at 10° from the normal to the bc plane": 4.3, "at 10° from c": 13}, "electron_density_of_states_mass_mₑ": 2.1, "effective_density_of_conduction_states_at_300_K_per_cm3": 7.9e+19, "conduction_bottom_at": "zone-boundary point k = (0.5, 0, 0)", "distance_to_the_next_conduction_band_of_its_spin_eV": 1.99, "hole_mass_mₑ": 6.1, "hole_masses_by_direction_mₑ": {"along b": 3.5, "at 6° from c": 8.9, "at 6° from the normal to the bc plane": 11}, "hole_density_of_states_mass_mₑ": 9.2, "effective_density_of_valence_states_at_300_K_per_cm3": 7e+20, "valence_top_at": "near k = (0.57, 0.5, −0.37)", "distance_to_the_next_valence_band_of_its_spin_eV": 0.03}, "ground_state": {"method": "r²SCAN+U", "program": "dft", "energy_above_hull_meV_per_atom": 135, "magnetic_order": "antiferromagnetic"}, "notes_on_the_results": {"notes": ["HSE06 puts the valence top at zone-boundary point k = (0.5, 0.5, −0.5), so the holes' masses may differ from these.", "The gap of these bands, 0.53 eV, is well under HSE06's, 1.52, but HSE06 can overstate the gaps of such compounds, so either may be the nearer.", "The real crystal may be a metal, without these band edges.", "The remaining notes are on the crystal's structure and ground state.", "The crystal lies 135 meV per atom above another structure of this formula, one from the Materials Project in space group Pm-3m."], "on_the_method": {"known_error": "We have no test on magnets or on bands as narrow as its holes', whose masses depend strongly on the functional and the U, and whose real carriers often hop as small polarons."}}, "run_times": {"this_property": ["r²SCAN+U single point with band energies, 6 runs (10 atoms, 270 k-points, spin-polarised): from 17 s (bands at 1 k-point) to 50 s (bands at 294 k-points) on 16 vCPUs (Intel Xeon), summing to 3.6 min.", "BoltzTraP2, band interpolation and Boltzmann transport (10 atoms, 8 bands, 617 irreducible k-points): 16 s on 4 vCPUs (Intel Xeon).", "Together these used 58 vCPU-minutes."]}}